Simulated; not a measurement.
{"formula": "Mg3Cu4", "space_group": "I4/mmm", "property": "plasma frequency and Fermi velocity", "method": {"name": "r²SCAN", "program": "The DFT code and BoltzTraP2 26.3.1", "known_error": "In our tests on 28 metals, its plasma frequencies missed the measured ones by 13% in the median and were mostly too high, most of all in the magnets Fe and FeSn, at 1.7 and 2.6 times the measured."}, "notes": ["BoltzTraP2 interpolated the bands from 456 irreducible k-points. The sums over the Fermi surface are at 300 K, without spin–orbit coupling. The plasma frequency is Drude's, unscreened. All electrons are taken to have one mean free path λ, which isn't calculated. Correlations that make electrons heavier are left out."], "values": {"plasma_frequency_eV": 7.45, "rms_fermi_velocity_1e5_m_per_s": 10.2, "resistivity_times_mean_free_path_1e-16_ohm_m2": 9.38, "lowest_plasma_frequency_eV": 7.44, "highest_plasma_frequency_eV": 7.46, "resistivity_times_mean_free_path_along_best_axis_1e-16_ohm_m2": 9.03, "resistivity_times_mean_free_path_along_worst_axis_1e-16_ohm_m2": 10.2}, "structure": {"cell": {"a": 3.063, "c": 22.47}, "sites": [["Mg", "2a", 0, 0, 0], ["Mg", "4e", 0, 0, 0.3023], ["Cu", "4e", 0, 0, 0.1259], ["Cu", "4e", 0, 0, 0.4274]], "relaxed_in": "r²SCAN", "starting_structure": "a calculated one from the Alexandria database"}, "ground_state": {"method": "r²SCAN", "program": "dft", "energy_above_hull_meV_per_atom": 89, "magnetic_order": "none"}, "notes_on_the_results": {"notes": ["The plasma frequency is 7.46 eV in the ab plane and 7.44 along c, with a root mean square of 7.45. On their own k-mesh, these sums have 0.31 states per eV and atom at the Fermi level.", "The resistivity times λ is 9.03 × 10⁻¹⁶ Ω m² in the ab plane and 10.2 along c, with a harmonic mean of 9.38."]}, "run_times": {"this_property": ["r²SCAN single point with band energies, 2 runs (7 atoms, 484 k-points): 22 s (bands at 72 k-points) and 28 s (bands at 198 k-points) on 4 vCPUs (Intel Xeon).", "r²SCAN single point with band energies, 3 runs (7 atoms, 484 k-points): from 10 s (bands at 320 k-points) to 18 s (bands at 456 k-points) on 16 vCPUs (Intel Xeon), summing to 40 s.", "BoltzTraP2, band interpolation and Boltzmann transport, 3 runs (7 atoms, 5 bands): from 8 s (456 irreducible k-points) to 13 s (198 irreducible k-points) on 4 vCPUs (AMD EPYC), summing to 32 s.", "Together these used 16 vCPU-minutes."]}}